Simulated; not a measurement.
{"formula": "Sm3CoAlS7", "space_group": "P6_3", "property": "band gap", "method": {"name": "HSE06, without phonons or spin–orbit coupling", "program": "our DFT code", "known_error": "In our tests on 44 magnetic insulators of 3d metals, HSE06 missed the measured gap, mostly an edge of absorption, by 0.7 eV on average, and was usually too wide."}, "notes": ["Whether the gap is direct is judged in the zone of the magnetic cell, which is twice as large as the crystal's primitive cell and folds its bands.", "Real 4f levels can lie within the gap, and absorb light below it.", "HSE06 can open a false gap in a magnetic chalcogenide, pnictide or intermetallic compound of V, Cr, Fe, Co or Ni that is really a metal, or make a real gap far too wide: in one of our tests three times the measured one.", "The remaining notes are on the crystal's structure and ground state.", "Sm is calculated as trivalent, with its 4f electrons held in the core, so their moment and levels are left out. Its PAW file is pslibrary's, regenerated with an added f projector that was set by agreement with VASP.", "Sm's empty 4f level may really lie below the conduction band, and narrow the gap.", "r²SCAN can choose the wrong magnetic order, or give one to a crystal that really has none."], "caution": "The crystal's structure or ground state is in some doubt; see the notes after the results.", "values": {"band_gap_eV": 1.96, "gap_type": "direct", "least_direct_gap_eV": 1.96}, "structure": {"cell": {"a": 9.764, "c": 6.179}, "sites": [["Sm", "6c", 0.1548, 0.3769, 0], ["Co", "2a", 0, 0, 0.3199], ["Al", "2b", "1/3", "2/3", 0.4243], ["S", "2b", "1/3", "2/3", 0.7845], ["S", "6c", 0.0988, 0.2323, 0.5857], ["S", "6c", 0.0928, 0.5698, 0.2755]], "relaxed_in": "r²SCAN", "starting_structure": "a calculated one from the Materials Project"}, "ground_state": {"method": "r²SCAN", "program": "our DFT code", "energy_above_hull_meV_per_atom": 16, "band_gap_eV": 0.73, "magnetic_order_without_4f_moments": "antiferromagnetic", "kind_of_order_is_decided_in_this_method": false}, "notes_on_the_results": {"notes": ["The remaining notes are on the crystal's structure and ground state.", "In its magnetic order, a distortion shifts atoms by up to 0.02 Å, which is averaged out in the structure that is given."]}, "run_times": {"this_property": ["Our DFT code, HSE06 single point with band energies (48 atoms, 6 k-points, bands at 6 k-points, spin-polarised): 33 min on 32 vCPUs (AMD EPYC)."]}}